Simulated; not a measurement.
{"formula": "Zn5Al", "space_group": "Amm2", "property": "electric field gradients and quadrupole couplings", "method": {"name": "r²SCAN", "program": "dft", "known_error": "In our tests on 74 crystals, 83 quadrupole couplings of various elements lay typically 10% from the measured ones, and within 25% four times in five, though small ones can be far off."}, "notes": ["The gradients are for atoms at rest. Vzz is the tensor's principal value of largest size. A coupling is the size of eQVzz/h, for the isotope's tabulated quadrupole moment Q (Stone, IAEA, INDC(NDS)-0833, 2021). A site's number counts its element's sites in the structure's order."], "caution": "The crystal's structure or ground state is in some doubt; see the notes after the results.", "values": {"sites": {"Zn1": {"Vzz_1e21_V_per_m2": 4.49, "asymmetry": 0.17, "isotope": "67Zn", "quadrupole_coupling_size_MHz": 13.2, "highest_NQR_line_MHz": 3.95}, "Zn2": {"Vzz_1e21_V_per_m2": 3.77, "asymmetry": 0.28, "isotope": "67Zn", "quadrupole_coupling_size_MHz": 11.1, "highest_NQR_line_MHz": 3.29}, "Zn3": {"Vzz_1e21_V_per_m2": 5.03, "asymmetry": 0.09, "isotope": "67Zn", "quadrupole_coupling_size_MHz": 14.8, "highest_NQR_line_MHz": 4.45}, "Zn4": {"Vzz_1e21_V_per_m2": 4.87, "asymmetry": 0.01, "isotope": "67Zn", "quadrupole_coupling_size_MHz": 14.4, "highest_NQR_line_MHz": 4.31}, "Zn5": {"Vzz_1e21_V_per_m2": 4.62, "asymmetry": 0.46, "isotope": "67Zn", "quadrupole_coupling_size_MHz": 13.6, "highest_NQR_line_MHz": 3.94}, "Al": {"Vzz_1e21_V_per_m2": 2.53, "asymmetry": 0.1, "Vzz_axis": "along a", "isotope": "27Al", "quadrupole_coupling_size_MHz": 8.96, "highest_NQR_line_MHz": 2.68}}}, "structure": {"cell": {"a": 5.021, "b": 2.639, "c": 13.525}, "sites": [["Zn", "2a", 0, 0, 0], ["Zn", "2a", 0, 0, 0.333], ["Zn", "2a", 0, 0, 0.6662], ["Zn", "2b", 0.5, 0, 0.2222], ["Zn", "2b", 0.5, 0, 0.5586], ["Al", "2b", 0.5, 0, 0.8904]], "relaxed_in": "r²SCAN", "starting_structure": "a calculated one from the Alexandria database"}, "ground_state": {"method": "r²SCAN", "program": "dft", "energy_above_hull_meV_per_atom": 43, "magnetic_order": "none"}, "notes_on_the_results": {"notes": ["By Löwdin's projections, Al's p orbital along the axis of Vzz holds 1.07 electrons, and the two across it 1.04 each on average. These counts move charge from anions to cations, so they compare only between sites with like neighbours, and to about 0.03 electron. In our tests an imbalance of under 0.2 electron followed the gradient poorly.", "At Zn1, Zn2, Zn3, Zn4 and Zn5, a coarser mesh of k-points may change the gradient by up to a quarter, or by 0.04 × 10²¹ V/m² where it is small.", "The remaining notes are on the crystal's structure and ground state.", "Another structure of this formula, one from Alexandria in space group P4/mmm, lies 11 meV per atom below the crystal."]}, "run_times": {"this_property": ["r²SCAN single point with electric field gradients (6 atoms, 4,410 k-points): 35 s on 16 vCPUs (Intel Xeon).", "r²SCAN single point with electric field gradients (6 atoms, 2,112 k-points): 94 s on 4 vCPUs (Intel Xeon).", "r²SCAN single point (6 atoms, 960 k-points): 70 s on 4 vCPUs (Intel Xeon).", "Together these used 20 vCPU-minutes."]}}